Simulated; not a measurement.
{"film": "amorphous In–Ga oxide (In:Ga = 1:5)", "defect": "a proton", "series": "Protons in whole cells of amorphous In–Ga–Zn oxides, from film to film", "method": "Plane-wave PAW DFT in our DFT code, at the one k-point (¼, ¼, ¼) and at the film's own fixed lattice. r²SCAN found the structures, with the middle of a smooth cutoff at 330 eV in the searches and then at 540 eV. HSE06, DD-PBE0 and HISS are single points at those structures, at 510 eV. DD-PBE0 has 1/ε∞ = 0.298 of exact exchange, by the film's calculated ε∞, and HISS is a double range-separated hybrid. An even number of electrons was relaxed without spin, and then tested for a lower magnetic state in r²SCAN, but not in the hybrids. \"HSE06, relaxed\" has each structure converged again in HSE06. The search alone was at the k-point (½, ½, ½). A site is named by the metals about its O in the perfect film. The proton was relaxed from three starts on every O, and from more on the lower ones, with no anneal of the film. The hydride was relaxed in holes throughout the cell, and again about the lowest. A minimum or a hop wasn't kept if its atoms that move over 0.5 Å are 20 or more, and form a chain across the cell, and so join their own images. A glass can relax for good when it's disturbed. So at low or limiting minima the defect was undone and the film relaxed, and any gain of over 0.05 eV was added back there, and at each minimum that is nearer to that film than to the first. That test can miss a gain, so a low site may still owe some of its depth to one. It can also find a gain that a form hadn't taken, which puts that form too high. H⁻ was also searched at a few single sites of the same cell, at (¼, ¼, ¼) and with its hops. The lowest of those forms count too where, after tests for a chain and for a gain, they lie clearly under the others in r²SCAN or in a hybrid's single point. At −1, H was also searched throughout the cell as a hydroxyl beside two electrons that metals trap, mostly by drawing two metals together as the O between them made way. That search was at (¼, ¼, ¼), and passed over any form whose undoing left the glass itself lower. Each such form has its own correction for images. It had no hops, so how fast it arises is unknown. The table's energies are r²SCAN single points at 540 eV on the search's structures. An O's lowest minimum may also be one that the search for hops came upon, and the low sites were searched hardest. The cell's lowest were relaxed again at 540 eV. A linear fit of ours, of the hybrids' energies to interatomic distances, then picked any further minima of charge +1 that a hybrid might put under the lowest, and up to three of those were converged too. One was passed over if it lay in another relaxed film, or if its own or a neighbour's undoing showed a gain in r²SCAN, or by that fit one of over half its depth in a hybrid. No value is the fit's. A formation energy has the Fermi level at the same method's conduction edge, with the atoms at rest, counts O from ½O₂ and H from ½H₂, and has Kumagai and Oba's correction for a charge's images, as the mean over the cell's converged structures at that charge. The level is the Fermi level at which the lowest forms that were found at the two charges tie, wherever they lie in the cell. It's counted from that edge, so one in the gap is negative. Lengths, charges and harmonic wavenumbers are r²SCAN's. In, Ga and Zn count as bonded to O within 2.65, 2.35 and 2.5 Å, and to H within 2.45, 2.2 and 2.25. A bond to O is broken or made if it passes that by 0.15 Å on both sides.", "film's_making": "The film is modelled by 8 cubic, periodic and stoichiometric cells of 180 atoms, with no surface and no hydrogen of their own. A learned potential cooled each from a melt, at 10 K/ps from 1,900 to 700 K, at no pressure. r²SCAN relaxed the cells to zero pressure, though a cube keeps a shear stress of about 1 GPa, and aged them: it put a vacancy (neutral, and +2) or a proton at each O, or a hydride beside each metal atom, relaxed, undid that and relaxed again, and kept any form that was over 0.04 eV lower with no O–O or metal–metal bond. A wider search can still find lower ones. A sputtered or ALD film isn't made so, and its structure may differ.", "known_errors": "In six cells of different compositions, r²SCAN's search for the proton went on with more starts at every O and about 70% more hops, which lowered the lowest site in one, by 0.06 eV. An anneal by a learned potential, of 32 ps at up to 900 K, then led to a deeper site in two, by 0.12 and 0.18 eV (9 and 15% of the long-range barrier), or in all six, by up to 0.5, if changes that span the cell count. None of those cells was of lowered density. Some of a site's depth in a hybrid may be a gain of the film's that r²SCAN lacks. The remaining tests were of defects at single sites in such films. Forms in five compositions were relaxed again in cells eight times as large, in r²SCAN at the lower cutoff and with no new search. Some bare vacancies then gave their electrons to the band, and fell by 0.4 to 1.5 eV (30% of r²SCAN's gap or more), so the small cell can hold forms that a film wouldn't. They were all three neutral ones whose filled level lay within 0.3 eV of the conduction edge, three of 13 from there to 0.7, and seven of nine at +1 within 0.6, but none of 13 deeper forms. With electrons kept at the defect, 39 levels moved by 0.05 eV (root mean square; 4% of that gap), and 81 formation energies by 0.06, but 20 others, in which more than five atoms move over 0.5 Å, by 0.18 (15%). At the same structures, 16 r²SCAN levels differed in VASP by 0.04 eV, and 40 formation energies by 0.07 (root mean squares; 3 and 5% of the gap). From each method's conduction edge, 29 levels lay on average 0.57 eV higher in r²SCAN than in the RPA with G₀W₀'s edge, and 0.40 higher in HSE06 (19 and 14% of G₀W₀'s gap). DD-PBE0's and HISS's differed from the RPA's by 2 and 5% of it (root mean squares), though their gaps are 17% wider. Those tests were made before the hydroxyl was searched at −1. With about twice the starts its energy stayed within 0.05 eV at 17 of 24 sites, fell at six, by up to 0.3 eV (about 25% of r²SCAN's gap), and rose at one, by 0.4. A site then also starts from the whole cell's other minima, which lowered about one in eight, by a median of 0.3 eV and up to 1.2. Others may be missed by as much. In cells eight times as large, 20 forms with two electrons trapped beside one H were relaxed again too. Five of the nine whose filled level lay over r²SCAN's conduction edge or within 0.3 eV of it gave them to the band, but none of 11 deeper ones. With their electrons kept, their levels moved by 0.05 eV (root mean square; 3% of r²SCAN's gap). With the hydroxyl, 13 r²SCAN levels differed in VASP by 0.02 eV (2% of the gap), and 11 lay on average 0.57 eV over the RPA's, HSE06's 0.36 over, DD-PBE0's 0.04 under and HISS's 0.06 over (19, 12, 1 and 2% of G₀W₀'s gap). The correction for images puts its whole charge at the H, which by a model of two point charges lowers its level by about 0.02 eV.", "lab_check": "We found no measured thermodynamic level or formation energy of this defect in an amorphous film, so those and their trends with composition are unchecked. r²SCAN and HSE06 make H a shallow donor in crystalline ZnO, In₂O₃ and β-Ga₂O₃, as H or muonium is observed to be, while DD-PBE0 and HISS put its (+1/−1) level 0.3 eV under β-Ga₂O₃'s conduction edge. In dense amorphous InGaZnO₄ each method makes the lowest H⁺ stabler than the lowest H⁻ up to the conduction edge, in all eight cells, and in HSE06 no neutral atom was stable at any of 58 sites, as measured carriers and muons imply. A hydroxyl beside two trapped electrons, which was searched after that check, is stabler than the cell's lowest H⁺ at the edge in one of them in DD-PBE0 and HISS, and in none in r²SCAN or HSE06. With no bar set, H⁻'s filled level there (at the 50 or so sites where it stood out from the valence band) was on average 27% shallower in HSE06 than a measured state that grows with H but may be OH's, and 3 to 6% deeper in HISS and DD-PBE0. Five of hydrogen's harmonic wavenumbers in crystalline ZnO and In₂O₃ were 5.3% from measured ones in r²SCAN (root mean square, with the stretches' anharmonicity taken out), which just misses our bar of 5%. HSE06's gap of amorphous InGaZnO₄ is 21% under measured ones, and DD-PBE0's and HISS's are 8 to 9% over.", "cell": {"name": "cell 3", "atoms": "In12 Ga60 O108", "side_Å": 13.06, "film's_density_g/cm³": 5.5, "defects_per_cm³": "4e+20"}, "table_in_r²SCAN": {"columns": "the O and its metals; and at its lowest minimum, H's distances to that O and to the next in Å, the furthest move of an atom of the film in Å, and the energy. Energies are in eV, over the table's lowest.", "rows": ["72 In2Ga 0.983 1.93 0.3 0.87", "73 Ga3 0.970 2.66 1.3 0.95", "74 InGa2 0.972 2.47 0.4 1.36", "75 Ga2 1.018 1.57 1.9 0.34", "76 Ga3 0.973 2.40 0.7 1.90", "77 Ga3 0.987 1.94 0.4 1.09", "78 InGa2 1.020 1.56 0.8 1.39", "79 Ga3 0.976 2.19 0.4 1.51", "80 InGa2 1.020 1.47 0.4 1.85", "81 Ga3 1.005 1.79 0.6 1.52", "82 InGa2 0.981 1.77 0.3 1.24", "83 InGa2 1.019 1.54 0.8 0.00", "84 InGa2 0.973 2.25 0.6 1.25", "85 InGa2 1.015 1.55 0.3 1.33", "86 Ga3 0.966 2.17 0.7 1.13", "87 InGa2 1.016 1.61 0.9 1.32", "88 Ga3 0.983 1.67 0.8 1.62", "89 Ga2 1.021 1.59 0.7 0.80", "90 Ga3 1.018 1.57 1.1 0.59", "91 InGa2 1.025 1.52 0.8 1.07", "92 In2Ga 0.977 2.33 0.7 1.30", "93 InGa2 0.983 1.73 0.4 1.03", "94 InGa2 0.993 1.71 0.7 0.85", "95 Ga3 0.980 2.10 0.3 2.22", "96 Ga3 0.973 1.96 1.4 1.03", "97 Ga3 1.010 1.68 0.8 0.68", "98 Ga3 0.979 2.18 1.1 0.53", "99 InGa2 0.972 2.35 0.7 0.82", "100 InGa2 0.987 1.81 0.3 1.23", "101 In3 0.972 2.55 0.2 0.65", "102 Ga3 0.990 1.94 0.9 1.47", "103 In4 1.017 1.52 1.3 0.70", "104 Ga3 0.999 1.84 0.2 1.53", "105 Ga3 0.974 2.89 0.3 1.96", "106 Ga3 1.011 1.54 1.0 0.86", "107 InGa2 0.991 1.77 0.8 1.51", "108 In2Ga 0.969 2.70 0.3 1.51", "109 Ga3 0.968 2.21 0.5 1.67", "110 InGa2 1.007 1.57 0.5 0.96", "111 InGa2 0.990 1.79 0.3 1.06", "112 InGa2 1.002 1.68 0.4 1.11", "113 InGa2 1.017 1.68 0.6 1.52", "114 InGa2 1.001 1.69 1.7 0.75", "115 Ga3 1.014 1.64 0.9 1.68", "116 Ga3 0.983 1.91 0.3 1.89", "117 In3Ga 1.034 1.49 0.8 1.49", "118 Ga3 1.014 1.63 0.7 0.85", "119 Ga3 1.022 1.56 0.8 1.25", "120 Ga3 0.986 1.86 0.6 1.15", "121 Ga3 0.968 2.46 1.2 0.99", "122 Ga3 1.019 1.57 0.8 1.10", "123 Ga4 0.972 2.08 0.5 1.25", "124 Ga3 1.083 1.38 1.9 0.96", "125 Ga3 0.993 1.87 0.9 1.64", "126 Ga3 0.980 1.89 0.8 0.96", "127 InGa2 1.000 1.70 0.7 1.19", "128 Ga3 0.974 2.35 0.2 1.57", "129 Ga3 0.991 1.83 0.3 1.60", "131 InGa2 1.047 1.52 0.4 1.64", "132 In2Ga 0.971 2.13 0.5 1.36", "133 Ga3 0.974 1.95 0.6 1.20", "134 InGa2 0.976 1.83 0.4 1.11", "136 InGa3 0.981 2.11 0.5 1.63", "137 Ga3 0.967 2.56 0.9 1.48", "138 InGa2 1.003 1.63 0.7 1.36", "139 Ga3 0.972 2.11 0.5 1.60", "140 Ga3 0.968 2.09 0.6 1.14", "141 Ga3 0.977 2.04 0.3 1.31", "142 In2Ga 1.033 1.53 0.7 1.32", "143 InGa2 0.987 1.82 0.6 1.16", "144 Ga3 0.995 1.76 1.3 1.80", "145 In2Ga 0.975 2.18 0.2 0.91", "146 Ga3 0.976 2.22 1.1 1.10", "147 Ga3 1.003 1.58 0.5 1.70", "148 InGa2 0.996 1.63 1.2 1.19", "149 Ga3 0.992 1.76 1.1 1.19", "150 InGa2 0.983 1.84 0.8 1.16", "151 Ga3 1.014 1.59 0.7 1.35", "152 Ga3 1.013 1.67 0.5 2.03", "153 InGa2 0.970 2.07 0.5 2.13", "154 InGa2 1.050 1.54 0.5 1.90", "155 Ga3 0.987 1.85 0.7 1.85", "156 InGa2 0.992 1.83 0.7 1.39", "157 Ga3 1.005 1.64 0.6 0.71", "158 InGa2 0.987 1.71 0.7 0.99", "159 InGa2 0.979 1.81 0.6 1.38", "160 Ga3 0.985 1.79 0.9 1.10", "161 Ga3 0.999 1.68 0.4 1.08", "162 InGa2 0.995 1.76 0.9 1.40", "163 Ga3 0.974 1.96 0.6 1.09", "164 InGa2 1.062 1.40 0.8 0.81", "165 Ga3 1.009 1.62 0.6 1.12", "166 In2Ga2 0.976 2.16 0.7 1.33", "167 Ga3 1.032 1.59 0.3 1.18", "168 InGa2 0.976 2.09 1.9 1.01", "170 Ga3 0.973 1.96 1.8 0.45", "171 In2Ga2 0.987 1.70 0.4 2.68", "172 InGa2 0.996 1.93 0.4 1.95", "173 Ga3 0.985 1.87 0.3 1.39", "174 InGa3 0.982 2.01 0.4 1.88", "175 In2Ga2 0.974 2.29 0.4 1.97", "176 Ga3 0.985 1.71 1.1 1.51", "177 Ga2 1.000 1.77 0.9 0.63", "178 Ga3 1.036 1.48 0.5 0.98", "179 InGa2 0.970 2.70 0.8 1.67"], "mean_eV": 1.28, "standard_deviation_eV": 0.43, "mean_by_metals_eV": {"Ga2": "0.59 at 3 sites", "In2Ga": "1.21 at 6 sites", "InGa2": "1.25 at 36 sites", "Ga3": "1.30 at 51 sites", "In2Ga2": "1.99 at 3 sites"}}, "O_on_which_no_minimum_was_kept": {"Ga3": 2, "InGa2": 1}, "cell's_gap_eV": {"r²SCAN": 2.07, "HSE06": 3.22, "DD-PBE0": 4.42, "HISS": 4.27, "HSE06, relaxed": 3.26}, "lowest_at_charge_+1": [{"site": "O 83 (InGa2)", "its_metals_in_the_perfect_film_(and_how_many_O_each_has)": "Ga at 1.86 Å (4 O), Ga at 1.99 Å (4 O), In at 2.09 Å (6 O)", "hydrogen_is": "a hydroxyl", "hydrogen": [{"nearest_O_Å": 1.019, "next_O_Å": 1.54, "between_those_O_Å": 2.56, "nearest_O's_metals": "Ga at 1.85 Å (4 O), In at 2.12 Å (6 O)", "Bader_charge_e": 0.63}], "H's_wavenumbers_cm⁻¹": [2653, 1414, 968], "film's_change": {"furthest_move": "Ga by 0.76 Å", "move_over_0.5_Å": "1 Ga and 1 O", "bonds_broken": "1 Ga–O", "bonds_made": "1 Ga–O"}, "atoms_within_3.5_Å_xyz": "H 0.00 0.00 0.00; O -0.87 0.53 0.07; O 1.37 -0.69 -0.16; Ga -1.24 1.35 -1.54; Ga 1.72 0.08 -1.77; In -0.92 0.87 2.17; O 0.21 -1.04 2.39; O -0.79 -2.51 -0.28; Ga 1.06 -2.43 0.23; O 1.34 1.43 1.81; O 0.05 0.53 -2.61; O 2.49 1.68 -1.29; Ga 1.76 -0.06 2.79; Ga 2.54 2.06 0.56; Ga -2.32 -2.37 0.77", "formation_energy_eV": {"r²SCAN": -1.22, "HSE06": -1.05, "DD-PBE0": -0.58, "HISS": -0.74, "HSE06, relaxed": -1.02}}], "lowest_H⁻_at_charge_−1,_from_171_starts": [{"hydrogen_is": "H on metal", "hydrogen": [{"nearest_O_Å": 2.472, "its_metals": "Ga at 1.54 Å (4 O)", "Bader_charge_e": -0.38}], "H's_wavenumbers_cm⁻¹": [2005, 811, 518], "film's_change": {"furthest_move": "Ga by 0.63 Å", "move_over_0.5_Å": "1 Ga and 1 O", "bonds_broken": "1 Ga–O", "bonds_made": "3 Ga–O"}, "atoms_within_3.5_Å_xyz": "H 0.00 0.00 0.00; Ga -1.25 0.62 -0.64; Ga 1.37 -0.19 1.80; O 0.56 -1.84 1.55; O 2.26 0.86 0.61; O -0.91 -0.13 -2.38; O -1.26 2.00 1.00; O 2.03 -1.11 -1.54; Ga 0.93 -0.24 -2.71; O -1.89 -1.10 2.00; O -3.02 0.11 -0.36; O 0.23 0.68 3.04; O -1.64 2.29 -1.54; Ga 3.07 0.52 -1.03; In -1.83 0.84 2.76", "formation_energy_eV": {"r²SCAN": 0.76, "HSE06": 0.64, "DD-PBE0": 0.16, "HISS": 0.37, "HSE06, relaxed": 0.61}, "notes": ["It came from the search at a single site, whose runs are in that one's record."]}, {"hydrogen_is": "H on metal", "hydrogen": [{"nearest_O_Å": 2.337, "its_metals": "Ga at 1.53 Å (3 O)", "Bader_charge_e": -0.36}], "H's_wavenumbers_cm⁻¹": [2066, 646, 620], "film's_change": {"furthest_move": "O by 1.39 Å", "move_over_0.5_Å": "8 O and 5 Ga", "bonds_broken": "4 Ga–O", "bonds_made": "1 In–O and 4 Ga–O"}, "atoms_within_3.5_Å_xyz": "H 0.00 0.00 0.00; Ga -1.20 -0.01 0.96; O 2.13 0.88 -0.39; Ga 1.09 1.87 -1.58; O -1.62 -1.83 1.27; O -0.69 0.81 2.60; O -2.81 0.32 0.13; O 1.35 -2.47 0.28; O -0.81 -0.16 -2.75; Ga -0.40 -2.83 0.32; O -0.72 2.24 -1.75; O -1.00 -2.53 -1.41; O 0.38 2.97 0.68; In -2.56 -0.87 -1.74; Ga 2.80 1.31 1.28; Ga 0.18 2.46 2.46", "formation_energy_eV": {"r²SCAN": 0.86, "HSE06": 0.73, "DD-PBE0": 0.22, "HISS": 0.35, "HSE06, relaxed": 0.69}}, {"hydrogen_is": "H on metal", "hydrogen": [{"nearest_O_Å": 2.563, "its_metals": "Ga at 1.54 Å (3 O)", "Bader_charge_e": -0.37}], "H's_wavenumbers_cm⁻¹": [2006, 762, 631], "film's_change": {"furthest_move": "Ga by 1.06 Å", "move_over_0.5_Å": "2 Ga", "bonds_broken": "2 Ga–O", "bonds_made": "1 Ga–O"}, "atoms_within_3.5_Å_xyz": "H 0.00 0.00 0.00; Ga -1.46 -0.19 -0.46; O 2.08 -1.49 0.17; O -2.31 -0.28 1.23; O -0.19 2.10 -1.60; O 1.07 -0.48 -2.40; O -1.52 -1.44 -1.91; O -1.17 2.22 1.48; Ga 2.59 -0.65 -1.37; Ga 0.84 -2.92 0.17; O -0.91 -2.81 0.77; O -2.63 0.85 -1.57; Ga 0.23 1.03 -3.07; Ga -1.72 -1.84 2.07; O 1.89 2.74 0.40; In 0.76 2.69 2.10; O 0.95 0.89 3.24", "formation_energy_eV": {"r²SCAN": 0.94, "HSE06": 0.81, "DD-PBE0": 0.32, "HISS": 0.46, "HSE06, relaxed": 0.78}}], "level_(+1/−1)_with_H⁻_alone_at_−1,_from_the_conduction_edge_eV": {"r²SCAN": 0.99, "HSE06": 0.84, "DD-PBE0": 0.37, "HISS": 0.55, "HSE06, relaxed": 0.81}, "methods_agree_on_its_sign": true, "lowest_hydroxyls_beside_two_trapped_electrons_at_charge_−1,_from_369_starts": [{"hydrogen_is": "a hydroxyl", "hydrogen": [{"nearest_O_Å": 0.983, "next_O_Å": 1.76, "between_those_O_Å": 2.74, "nearest_O's_metals": "Ga at 1.83 Å (4 O)", "Bader_charge_e": 0.59}], "trapped_electrons": {"of_the_highest_filled_level": "Ga with 3 O has 24% (and gains 0.68 e), Ga with 3 O has 19% (and gains 0.53 e)", "closest_of_those_metals": "Ga–Ga at 2.41 Å, against 3.23 in the perfect film"}, "H's_wavenumbers_cm⁻¹": [3324, 1138, 958], "film's_change": {"furthest_move": "O by 1.86 Å", "move_over_0.5_Å": "7 O and 4 Ga", "bonds_broken": "1 In–O and 6 Ga–O", "bonds_made": "7 Ga–O"}, "atoms_within_3.5_Å_xyz": "H 0.00 0.00 0.00; O -0.79 -0.27 -0.52; O 1.39 0.66 0.85; Ga -0.73 0.69 -2.08; O -1.13 2.17 0.37; Ga -2.04 0.84 1.23; O 1.80 -1.63 -0.86; Ga 0.86 -2.39 0.50; O -1.36 -0.64 2.15; Ga 2.63 0.22 -0.50; Ga 0.68 2.48 0.80; O -0.88 -2.88 0.50; O 1.39 -1.81 2.20; O 0.02 2.31 -2.20; Ga 0.12 -0.87 3.22; O 0.09 -0.42 -3.35; O 2.49 0.26 -2.32; Ga 1.52 -1.48 -2.71", "formation_energy_eV": {"r²SCAN": 0.55, "HSE06": 0.36, "DD-PBE0": -0.1, "HISS": 0.12, "HSE06, relaxed": 0.34}, "notes": ["The film doesn't go back once this form is undone, but in r²SCAN stays 0.84 eV over where it began, which could hide a gain of its own."]}, {"hydrogen_is": "a hydroxyl", "hydrogen": [{"nearest_O_Å": 0.979, "next_O_Å": 1.77, "between_those_O_Å": 2.56, "nearest_O's_metals": "Ga at 2.02 Å (5 O), In at 2.11 Å (5 O)", "Bader_charge_e": 0.61}], "trapped_electrons": {"of_the_highest_filled_level": "Ga with 3 O has 21% (and gains 0.64 e), Ga with 3 O has 18% (and gains 0.55 e)", "closest_of_those_metals": "Ga–Ga at 2.48 Å, against 3.31 in the perfect film"}, "H's_wavenumbers_cm⁻¹": [3447, 1151, 741], "film's_change": {"furthest_move": "O by 1.61 Å", "move_over_0.5_Å": "1 O and 1 Ga", "bonds_broken": "1 Ga–O", "bonds_made": "1 Ga–O"}, "atoms_within_3.5_Å_xyz": "H 0.00 0.00 0.00; O 0.65 0.17 -0.71; O -0.06 0.26 1.75; Ga 1.70 1.03 1.35; O -1.43 1.53 -1.27; Ga 0.45 2.11 -1.22; In 1.17 -1.67 -1.61; O -0.93 -1.53 -2.08; O 0.87 2.59 0.52; Ga -1.65 0.14 -2.49; Ga -1.38 1.45 2.31; O 1.48 -2.88 0.14; O -0.99 -2.48 2.03; Ga -0.60 -1.08 3.14", "formation_energy_eV": {"r²SCAN": 0.53, "HSE06": 0.34, "DD-PBE0": -0.12, "HISS": 0.09, "HSE06, relaxed": 0.32}}, {"hydrogen_is": "a hydroxyl", "hydrogen": [{"nearest_O_Å": 1.043, "next_O_Å": 1.47, "between_those_O_Å": 2.5, "nearest_O's_metals": "Ga at 1.86 Å (4 O), Ga at 1.96 Å (5 O)", "Bader_charge_e": 0.64}], "trapped_electrons": {"of_the_highest_filled_level": "Ga with 3 O has 18% (and gains 0.66 e), Ga with 3 O has 17% (and gains 0.58 e)", "closest_of_those_metals": "Ga–Ga at 2.41 Å, against 3.14 in the perfect film"}, "H's_wavenumbers_cm⁻¹": [2296, 1442, 1043], "film's_change": {"furthest_move": "O by 2.47 Å", "move_over_0.5_Å": "8 O, 2 In and 2 Ga", "bonds_broken": "2 In–O and 5 Ga–O", "bonds_made": "2 In–O and 6 Ga–O"}, "atoms_within_3.5_Å_xyz": "H 0.00 0.00 0.00; O 0.82 0.26 0.59; O -1.01 -0.28 -1.03; Ga 2.17 0.12 -0.82; Ga 0.56 -0.48 2.27; Ga -2.37 0.59 -0.36; O 1.33 -1.50 -1.52; Ga 0.05 -0.56 -2.51; O -1.87 1.27 1.32; O 1.35 0.90 -2.37; O -0.25 -2.13 1.96; O 0.18 3.30 0.62; O 2.92 1.90 -0.19", "formation_energy_eV": {"r²SCAN": 0.74, "HSE06": 0.58, "DD-PBE0": 0.13, "HISS": 0.46, "HSE06, relaxed": 0.56}, "notes": ["The film doesn't go back once this form is undone, but in r²SCAN stays 1.91 eV over where it began, which could hide a gain of its own."]}], "that_level_with_the_lower_of_H⁻_and_a_hydroxyl_beside_two_trapped_electrons_eV": {"r²SCAN": 0.88, "HSE06": 0.69, "DD-PBE0": 0.23, "HISS": 0.41, "HSE06, relaxed": 0.67}, "methods_agree_on_that_one's_sign": true, "notes": ["The defect was undone at 58 minima of charge +1, and gains of up to 0.48 eV were added back at 42 of all 387."], "run_times": ["rough r²SCAN relaxations of a search, in our DFT code, 182 runs (180 to 181 atoms): 92 to 3,556 s each on 4 vCPUs (AMD EPYC, Intel Xeon).", "r²SCAN single points at the search's sites, with the search for lower states, in our DFT code, 6 runs (181 atoms): 17 to 138 s each on one H100.", "r²SCAN relaxation and single point, in our DFT code, 13 runs (180 to 181 atoms): 186 to 531 s each on 8 vCPUs (AMD EPYC, Intel Xeon).", "single points in HSE06, DD-PBE0, HISS, with the search for lower states, in our DFT code, 20 runs (180 to 181 atoms): 41 to 103 s each on one H100.", "HSE06 relaxation and single point, in our DFT code, 11 runs (180 to 181 atoms): 24 to 49 s each on one H100.", "single points in r²SCAN, HSE06, DD-PBE0, HISS, with the search for lower states, in our DFT code (180 atoms): 137 s on one H100.", "single points in HSE06, with the search for lower states, in our DFT code (180 atoms): 44 s on one H100.", "the whole cell's rough r²SCAN force constants, by finite differences, in our DFT code, 10 runs (181 atoms): 135 to 195 s each on one H100.", "r²SCAN saddle search and single point, in our DFT code, 9 runs (181 atoms): 245 to 759 s each on 8 vCPUs (AMD EPYC, Intel Xeon).", "HSE06 saddle search and single point, in our DFT code, 9 runs (181 atoms): 32 to 44 s each on one H100.", "the molecule H₂ in each method, in our DFT code (2 atoms): 52 s on one H200.", "r²SCAN force constants by finite differences, in our DFT code, 6 runs (181 atoms): 222 to 1,437 s each on 8 vCPUs (AMD EPYC, Intel Xeon)."]}